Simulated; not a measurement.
{"formula": "NaAuNpSe3", "space_group": "Cmcm", "property": "relaxed structure and formation energy", "method": {"name": "r²SCAN+rVV10", "program": "dft", "known_error": "On compounds of Pa to Cm in our tests, with or without rVV10, it missed over 50 measured formation enthalpies by 0.07 to 0.08 eV per atom and 147 volumes by 2.2% on average."}, "notes": ["A learned potential took the relaxation's first steps, and DFT finished it. No distortion of lower symmetry was looked for, except any that an order of spins or orbitals brings, so the crystal may be unstable against one.", "The values with spin–orbit coupling rest on a further run, with no atom moved and the spins started along c. All the others leave it out. With Pa to Cm we haven't tested the coupling's effect on the formation energy against measurement, and it can differ much between functionals and between programs.", "The hull is built from a list of measured and predicted phases of these elements, in the same method. Most of those were relaxed by a learned potential and then loosely by DFT, which in a few left the potential's cell as it was.", "In our tests the cohesive energies of 22 transition metals missed by 0.4 eV per atom on average, and a compound carries its elements' errors in proportion.", "In our tests the cohesive energies of Th to Cm missed by up to 1 eV per atom.", "A label such as Se1 counts that element's sites, in the structure's order.", "The formation energy is relative to bcc Na, fcc Au, α-Np and trigonal Se.", "Our list of phases has no other structure of this formula, so none was compared.", "A partly filled 5f shell has several states in r²SCAN, and a calculation can end in one that is up to 0.1 eV per atom above the lowest, with another gap and another ranking of the magnetic orders.", "The moments on neptunium are the spins alone, without the orbital moment, which opposes the spin and is usually as large or larger. The real moments on neptunium, and their order, may be quite different, or they may vanish.", "Neptunium has no stable isotope, so this crystal is radioactive.", "r²SCAN+rVV10 can choose the wrong magnetic order, or give one to a crystal that really has none."], "caution": "Some of these results are doubtful; see the notes after them.", "structure": {"cell": {"a": 4.099, "b": 13.528, "c": 10.641}, "sites": [["Na", "4c", 0, 0.2404, 0.25], ["Au", "4c", 0, 0.5365, 0.25], ["Np", "4a", 0, 0, 0], ["Se", "4c", 0, 0.9126, 0.25], ["Se", "8f", 0, 0.3587, 0.5516]], "relaxed_in": "r²SCAN+rVV10", "before_relaxation": {"source": "a calculated one from the Open Quantum Materials Database", "space_group": "Cmcm", "cell": {"a": 4.116, "b": 13.661, "c": 10.689}, "sites": [["Na", "4c", 0, 0.2379, 0.25], ["Au", "4c", 0, 0.5402, 0.25], ["Np", "4a", 0, 0, 0], ["Se", "4c", 0, 0.9153, 0.25], ["Se", "8f", 0, 0.3601, 0.5469]]}}, "values": {"formation_energy_eV_per_atom": -1.163, "energy_above_hull_meV_per_atom": null, "cohesive_energy_eV_per_atom": 4.16, "band_gap_eV": 0.67, "gap_is_direct": false, "least_direct_gap_eV": 0.79, "density_g_per_cm3": 7.81, "volume_Å3_per_atom": 24.59, "magnetic_order": "ferromagnetic", "kind_of_order_is_decided_in_this_method": false, "net_moment_μB_per_formula_unit": 3.0, "formation_energy_with_spin_orbit_eV_per_atom": -1.152, "band_gap_with_spin_orbit_eV": 0.63, "dimensions_of_bonding": 3, "is_polar": false, "nearest_neighbours_Å": {"Au–Se": 2.54, "Np–Se": 2.86, "Na–Se": 3.1}, "neighbours": {"Na": "8 Se (2 at 3.10, 4 at 3.23 and 2 at 3.59 Å) and 2 Au at 3.44 Å", "Au": "4 Se (2 at 2.54 and 2 at 2.65 Å) and 4 Np at 3.39 Å [AuSe₄ tetrahedron, angles 101 to 112°]", "Np": "6 Se (4 at 2.86 and 2 at 2.91 Å) and 4 Au at 3.39 Å [NpSe₆ octahedron, angles 84 to 96°]", "Se1": "2 Au at 2.65 Å, 2 Np at 2.91 Å and 2 Na at 3.10 Å", "Se2": "1 Au at 2.54 Å, 2 Np at 2.86 Å and 3 Na (2 at 3.23 and 1 at 3.59 Å)"}, "lowest_mixture_of_other_formulas": null, "energy_above_that_mixture_meV_per_atom": null}, "notes_on_the_results": {"notes": ["Through its 8 Se, Na shares faces with 2 Na, edges with 4 Na, 3 Au and 6 Np, and corners with 4 Au and 4 Np. Through its 4 Se, Au shares edges with 3 Na and 4 Np, and corners with 4 Na and 2 Au (Au–Se–Au 101°). Through its 6 Se, Np shares edges with 6 Na, 4 Au and 2 Np, and corners with 4 Na and 2 Np (Np–Se–Np 132°).", "The magnetic order is undecided, since the states that were compared may fill their orbitals differently.", "Two rougher runs on one structure, from the same starting spins, ended 30 meV per atom apart, probably in different states of the electrons, so the differences between the crystal's magnetic orders are in doubt.", "The band gap runs from the top of the valence bands at Γ in the minority spin to the bottom of the conduction bands at a point near k = (0.31, 1, 0) in the other. The least direct gap within one spin lies at the zone-boundary point k = (0.5, 0.5, 0). r²SCAN puts the filled 5f levels of neptunium too high and the empty ones too low, so the real gap may be much wider than r²SCAN's. Here k is in the reciprocal axes of the conventional cell.", "Spin–orbit coupling changes the gap by at most a third, and on average narrows the direct gaps by under a third of the least one, so the bands are taken not to be inverted by it."]}, "run_times": {"relaxation_and_ground_state": ["The learned potential PET-OMat, first guess at the structure, which DFT may not use (12 atoms): 7 s on 4 vCPUs (AMD EPYC).", "r²SCAN+rVV10 single point, 4 runs (12 atoms, 48 k-points, spin-polarised): from 89 s (light settings) to 8.1 min on 4 vCPUs (Intel Xeon), summing to 24 min.", "r²SCAN+rVV10 single point, 13 runs (spin-polarised): from 34 s (24 atoms, 24 k-points, light settings) to 18 min (24 atoms, 162 k-points) on 16 vCPUs, summing to 68 min.", "r²SCAN+rVV10 relaxation, with its SCF unconverged (12 atoms, 80 k-points, spin-polarised): 2.7 min on 16 vCPUs (Intel Xeon).", "r²SCAN+rVV10 relaxation, 4 runs (spin-polarised): from 2.3 min (24 atoms, 72 k-points, 4 steps) to 13 min (12 atoms, 80 k-points, 7 steps) on 16 vCPUs, summing to 28 min.", "r²SCAN+rVV10 relaxation, 2 runs (24 atoms, spin-polarised): 14 min (72 k-points, 4 steps) and 30 min (162 k-points, 7 steps) on 32 vCPUs (Intel Xeon).", "r²SCAN+rVV10 single point with band energies, 3 runs (12 atoms, spin-polarised): from 2.0 min (144 k-points, bands at 100 k-points) to 5.0 min (48 k-points, bands at 17 k-points) on 16 vCPUs, summing to 9.1 min.", "r²SCAN+rVV10+SOC single point with band energies, 2 runs (12 atoms, 48 k-points): 4.8 min (bands at 17 k-points) and 5.0 min (with a search for the band edges over many further k-points) on 16 vCPUs.", "Together these used 57 vCPU-hours."]}}